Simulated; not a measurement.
{"formula": "SrPd4Te2", "space_group": "P4_2/mnm", "property": "optical response and colour of a metal", "method": {"name": "r²SCAN", "program": "dft", "known_error": "In our tests on 21 metals, its reflectance near 633 nm missed the measured one by 4 percentage points in the median, but by 19 to 28 in copper, TiN and AuAl₂, and in an earlier test by 38 in VN."}, "notes": ["The spectrum is that of independent particles, without local fields or spin–orbit coupling. The free electrons' damping isn't calculated, but taken as 0.1 eV. The transitions between bands are smeared by 0.1 eV, and their lifetimes, which would smooth peaks and dips, are left out.", "A reflectance is a flat surface's at normal incidence, and the colour is that of its mirror reflection in daylight. They and ε are means over polarisations. The film is free-standing and has that mean ε, and the sunlight is AM1.5G. The sphere is far smaller than the wavelength, and a value for a range is a mean over photon energy.", "The lowest plasmon is taken as the first energy at which ε₁ rises through zero with an ε₂ under 2, or under 5 if that zero is sharp. The strongest peak of energy loss can lie far higher. Over 8 eV ε₁ often grazes zero, so the plasmon can be many eV wide, and another zero could have counted. Its energy hasn't been tested against measurement."], "values": {"unscreened_plasma_energy_of_free_electrons_eV": 3.11, "least_unscreened_plasma_energy_over_polarisations_eV": 1.83, "polarisation_of_plasmon_and_onset": "along c", "lowest_plasmon_eV": 12.88, "interband_onset_eV": null, "reflectance_percent": {"450 nm": 45, "550 nm": 46, "633 nm": 50, "650 nm": 50}, "permittivity_at_633_nm": {"ε1": 1.9, "ε2": 17}, "interband_ε2": {"0.5 eV": 16, "0.75 eV": 20, "1 eV": 23, "1.25 eV": 21, "1.5 eV": 15, "2 eV": 17, "3 eV": 8.4, "5 eV": 5.8}, "colour_CIELAB": {"L*": 74, "a*": 3, "b*": 3, "C*": 4}, "sunlight_absorbed_by_an_opaque_piece_percent": 50, "daylight_through_a_10_nm_film_percent": 31, "width_of_hyperbolic_range_eV": 0.27, "absorption_of_a_small_sphere_in_water_um2_per_um3": {"400 to 700 nm": 20, "700 to 1350 nm": 6.2}, "mean_interband_ε2_from_800_to_2500_nm": 19}, "structure": {"cell": {"a": 8.106, "c": 4.367}, "sites": [["Sr", "2a", 0, 0, 0], ["Pd", "8i", 0.1415, 0.6012, 0], ["Te", "4f", 0.2808, 0.2808, 0]], "relaxed_in": "r²SCAN", "starting_structure": "a calculated one from the Alexandria database"}, "ground_state": {"method": "r²SCAN", "program": "dft", "energy_above_hull_meV_per_atom": 47, "magnetic_order": "none"}, "notes_on_the_results": {"notes": ["The free electrons' plasma energy is 3.11 eV (1.8 across c and 4.7 along c). The plasmon is given for light polarised along c, where the crystal conducts best. That polarisation's ε₁ first rises through zero at 1.69 eV, but with an ε₂ of 15 that is too damped to count as a plasmon. The lowest zero that is sharp, or has little loss, is the plasmon at 12.88 eV.", "Up to 8 eV, the mean ε₂ of the transitions between bands has a local peak of 25 at 1.1 eV. For light polarised along c, the ε₂ of the transitions between bands is already over 1 at 0.3 eV, the lowest energy that is looked at, so no onset is given. A clear window, in which it stays under 1 just above the plasmon, is looked for only where the plasmon lies under 5 eV.", "At 633 nm, by axis, ε is 3.7 + 19i across c and −1.7 + 13i along c.", "The absorption of a small sphere of it in water has no strong, clear peak between 0.5 and 5 eV, but rises to 52 μm² per μm³ by 5 eV. The sphere's plasmon needs ε₁ near −3.5 and a small ε₂.", "From 0.56 eV to 0.83 eV the crystal is hyperbolic: ε₁ is negative for one polarisation and positive for another, and in both larger in size than ε₂. The loss matters least at 0.63 eV, where ε is 20 + 14i across c and −41 + 29i along c. Its lower end is set by the positive ε₁, and just beyond it ε is 14 + 14i across c. Its upper end is set by the positive ε₁, and just beyond it ε is 22 + 22i across c."]}, "run_times": {"this_property": ["r²SCAN single point with independent-particle optics (14 atoms, 216 k-points, 248 bands, k·p interpolation between the k-points): 2.8 min on 4 vCPUs (AMD EPYC)."]}}